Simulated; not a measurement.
{"formula": "YCu2O4", "space_group": "C2/c", "property": "electric field gradients and quadrupole couplings", "method": {"name": "r²SCAN", "program": "dft", "known_error": "In our tests on 74 crystals, none a known magnet or with a U, 83 quadrupole couplings lay typically 10% from the measured ones, but small ones can be far off, and in four salts with nearly degenerate d orbitals Fe's Mössbauer splittings were mostly 1.6 to 3 times too large."}, "notes": ["The gradients are for atoms at rest. Vzz is the tensor's principal value of largest size. A coupling is the size of eQVzz/h, for the isotope's tabulated quadrupole moment Q (Stone, IAEA, INDC(NDS)-0833, 2021). A site's number counts its element's sites in the structure's order.", "The gradients are those of the magnetic state, whose order, uneven filling of the orbitals or slight distortion can give a site a gradient or an asymmetry that the structure's symmetry forbids. Where it makes a site's atoms differ, the largest is given. An NQR line leaves out the hyperfine field of that order, which would split it.", "The remaining notes are on the crystal's structure and ground state.", "r²SCAN can choose the wrong magnetic order, or give one to a crystal that really has none."], "caution": "Some of these results are doubtful; see the notes after them.", "structure": {"cell": {"a": 7.847, "b": 9.557, "c": 5.601, "beta": 133.7}, "sites": [["Y", "4e", 0, 0.3752, 0.25], ["Cu", "4a", 0, 0, 0], ["Cu", "4c", 0.25, 0.25, 0], ["O", "8f", 0.1536, 0.1785, 0.1951], ["O", "8f", 0.2104, 0.4251, 0.0997]], "relaxed_in": "r²SCAN", "starting_structure": "a calculated one from the Materials Project"}, "values": {"sites": {"Y": {"Vzz_1e21_V_per_m2": 1.56, "asymmetry": 0.13}, "Cu1": {"Vzz_1e21_V_per_m2": -4.79, "asymmetry": 0.42, "Vzz_axis": "at 85° to its shortest bond (to O)", "isotope": "63Cu", "quadrupole_coupling_size_MHz": 25.5, "highest_NQR_line_MHz": 13.1}, "Cu2": {"Vzz_1e21_V_per_m2": -9.41, "asymmetry": 0.19, "Vzz_axis": "at 89° to its shortest bond (to O)", "isotope": "63Cu", "quadrupole_coupling_size_MHz": 50.1, "highest_NQR_line_MHz": 25.2}, "O1": {"Vzz_1e21_V_per_m2": 9.37, "asymmetry": 0.69, "isotope": "17O", "quadrupole_coupling_size_MHz": 5.8, "highest_NQR_line_MHz": 1.61}, "O2": {"Vzz_1e21_V_per_m2": 9.1, "asymmetry": 0.84, "isotope": "17O", "quadrupole_coupling_size_MHz": 5.63, "highest_NQR_line_MHz": 1.53}}}, "ground_state": {"method": "r²SCAN", "program": "dft", "energy_above_hull_meV_per_atom": 0, "magnetic_order": "antiferromagnetic"}, "notes_on_the_results": {"notes": ["By Löwdin's projections, Cu1's d orbitals hold 9.29 electrons, and dxy + dx²−y² − (dxz + dyz)/2 − dz² is −0.53, with z along the axis of Vzz; Cu2's d orbitals hold 9.19 electrons, and dxy + dx²−y² − (dxz + dyz)/2 − dz² is −0.65, with z along the axis of Vzz. These counts move charge from anions to cations, so they compare only between sites with like neighbours, and to about 0.03 electron. A positive imbalance makes Vzz more positive, but uneven p orbitals, which aren't counted, often outweigh it.", "Where the asymmetry is near 1, Vzz's sign and axis say little.", "The remaining notes are on the crystal's structure and ground state.", "Without a U, the gap in r²SCAN of a compound with moments on an open d shell can be several times too narrow."]}, "run_times": {"this_property": ["r²SCAN single point with electric field gradients (14 atoms, 245 k-points, spin-polarised): 19 s on 16 vCPUs (AMD EPYC).", "r²SCAN single point (14 atoms, 245 k-points, spin-polarised): 26 s on 16 vCPUs (AMD EPYC).", "Together these used 12 vCPU-minutes."]}}